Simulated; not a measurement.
{"formula": "Ba2Pt6SnGe", "space_group": "C2/m", "property": "electric field gradients and quadrupole couplings", "method": {"name": "r²SCAN", "program": "dft", "known_error": "These runs use's own PAW data, which differ from the ground state's."}, "notes": ["The gradients are for atoms at rest. Vzz is the tensor's principal value of largest size. A coupling is the size of eQVzz/h, for the isotope's tabulated quadrupole moment Q (Stone, IAEA, INDC(NDS)-0833, 2021). A site's number counts its element's sites in the structure's order.", "Spin–orbit coupling is left out, which can move the gradients at and beside Pt and Sn. In our tests it moved some heavy elements' by next to nothing, and Bi's in Bi₂Se₃ by over half."], "caution": "Some of these results are doubtful; see the notes after them.", "structure": {"cell": {"a": 12.47, "b": 5.665, "c": 8.553, "beta": 130.53}, "sites": [["Ba", "4i", 0.2482, 0, 0.8057], ["Pt", "4i", 0.2526, 0, 0.378], ["Pt", "8j", 0.0342, 0.251, 0.2931], ["Sn", "2a", 0, 0, 0], ["Ge", "2d", 0, 0.5, 0.5]], "relaxed_in": "r²SCAN", "starting_structure": "a calculated one from the Alexandria database"}, "values": {"sites": {"Ba": {"Vzz_1e21_V_per_m2": 3.51, "asymmetry": 0.4, "isotope": "137Ba", "quadrupole_coupling_size_MHz": 20.0, "highest_NQR_line_MHz": 10.3}, "Pt1": {"Vzz_1e21_V_per_m2": -18.2, "asymmetry": 0.14, "Vzz_axis": "at 23° to its shortest bond (to Ge)"}, "Pt2": {"Vzz_1e21_V_per_m2": -19.5, "asymmetry": 0.28, "Vzz_axis": "at 34° to its shortest bond (to Ge)"}, "Sn": {"Vzz_1e21_V_per_m2": -16.2, "asymmetry": 0.01}, "Ge": {"Vzz_1e21_V_per_m2": -8.23, "asymmetry": 0.1, "isotope": "73Ge", "quadrupole_coupling_size_MHz": 39.0, "highest_NQR_line_MHz": 6.49}}}, "ground_state": {"method": "r²SCAN", "program": "dft", "energy_above_hull_meV_per_atom": 24, "magnetic_order": "none"}, "notes_on_the_results": {"notes": ["By Löwdin's projections in the DFT code, Pt1's d orbitals hold 9.08 electrons, and dxy + dx²−y² − (dxz + dyz)/2 − dz² is +0.21, with z along the axis of Vzz; Pt2's d orbitals hold 9.10 electrons, and dxy + dx²−y² − (dxz + dyz)/2 − dz² is +0.17, with z along the axis of Vzz. These counts move charge from anions to cations, so they compare only between sites with like neighbours, and to about 0.03 electron. A positive imbalance makes Vzz more positive, but uneven p orbitals, which aren't counted, often outweigh it.", "The gradient at Pt1 and Pt2 is what is left of large parts that cancel.", "At Ba, Sn and Ge, a coarser mesh of k-points may change the gradient by up to a quarter, or by 0.04 × 10²¹ V/m² where it is small.", "We haven't compared a gradient at Pt1 and Pt2 with measurement, so the known error doesn't cover it."]}, "run_times": {"this_property": ["r²SCAN single point with electric field gradients (10 atoms, 1,792 k-points): 2.0 min on 16 vCPUs (Intel Xeon).", "r²SCAN single point with electric field gradients on a coarser k-mesh as a check (10 atoms, 864 k-points): 80 s on 4 vCPUs (Intel Xeon).", "r²SCAN single point (10 atoms, 384 k-points): 20 s on 16 vCPUs (AMD EPYC).", "Together these used 43 vCPU-minutes."]}}